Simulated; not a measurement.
{"material": "Cu₂Sb on GaN(000-1)", "family": "contacts to nitride semiconductors", "design": {"semiconductor": "GaN", "face": "(000-1)", "contact": "Cu2Sb"}, "name": "Cu₂Sb on GaN(000-1)", "semiconductor": "GaN", "semiconductor_face": "(000-1)", "contact": "Cu2Sb", "contact_structure": "relaxed from COD 9008317", "contact_space_group": "P4/nmm", "spin": "none, so any magnetic order is left out", "terminating_element": null, "segregated_element": null, "method": "Periodic cells of alternating semiconductor and contact, each with two interfaces and its own orientation of the contact, which takes the strain. The learned potential PET-MAD chose each cell's endings and arrangement. Our DFT code then relaxed all but the semiconductor's middle in r²SCAN (PAW, 480 eV). A barrier joins r²SCAN's Fermi level to the bulk's HSE06 band edges through the electrostatic potential in that middle, with spin–orbit coupling in the valence edge. It is the named face's, and the interface energy is the mean of that face's and the opposite one's. The interface energy is against the bulk semiconductor and the strained contact, whose strain energy is the learned potential's, at the chemical potentials given, which are in the middle of any range that is left free, and against the pure element for any added atoms. That with no reservoir has each cell at the potentials that favour it least, of those that the two crystals allow. A relaxation has settled once its forces are under 0.12 eV/Å and the next step promises under 0.03 eV, or once they are under 0.35 eV/Å and two steps have gained under 0.03 eV.", "check_against_measurements": {"summary": "This method failed its comparison with measurements on such contacts. Against published electron barriers of 13 contacts on GaN and AlN, it was 1.16 eV off (root mean square), though studies of n-type and p-type layers differ by more than that among themselves. Within one study, the difference between two contacts was 1.00 eV off, which is worse than the 0.42 eV of predicting none. AlGaN₂, BN, most compounds and interface energies are unchecked. That comparison came before the search was made to favour stoichiometric faces, and a rerun of most of its cases was still worse than predicting none. The calculated gaps of GaN and AlN are 3.15 and 5.61 eV, against a measured 3.43 (Liu et al., MRS Proceedings) and 6.02 (Physical Review B 82, 075208, 2010). So these values are this method's, and aren't known to be a real contact's.", "properties": {}}, "notes": ["on this polar face the barrier is rough, as the potential's slope in the semiconductor's middle is followed in a straight line to the face", "every interface is clean and at 0 K; the search lets the outer 3 to 4 Å of each crystal mix, which for a reactive metal can take up most or all of the contact, as that may be only 11 Å thick", "the search is short and can miss the lowest arrangement, and the barriers have no image lowering or band bending", "the k-mesh is shifted to leave out the zone's centre, so states at a band's very edge aren't sampled; a negative barrier means that the Fermi level lies in the band, and its size is rough", "VASP supplied the band edges' small steps from the k-mesh to the true extrema, and the spin–orbit shift", "in choosing the cells, any more or less N than a stoichiometric face has was priced at whichever end of the semiconductor's range of chemical potentials favours it least", "the search could add or remove outer atoms, so the element that meets the contact needn't be the one that usually ends this face"], "electron_barrier_eV": 1.72, "hole_barrier_eV": 1.44, "hse06_band_gap_eV": 3.15, "interface_energy_J_per_m2": 1.35, "interface_energy_with_no_reservoir_J_per_m2": 1.35, "values_are": "means over the cells", "cells_without_a_result": 0, "barrier_standard_error_eV": 0.37, "barrier_standard_error_is": "from these cells' scatter", "chemical_potentials_against_the_elements_eV": {"Ga": -0.65, "N": -0.65, "Cu": 0.03, "Sb": 0.03}, "cells": [{"contact_face": "(110)", "contact_strains_percent": [5.5, -2.5], "area_angstrom2": 35.2, "formula": "Cu18Ga36N36Sb10", "electron_barrier_eV": 1.32, "hole_barrier_eV": 1.83, "interface_energy_J_per_m2": 1.39, "rough_electron_barrier_at_the_opposite_face_eV": 0.79, "k_mesh": [6, 4, 1], "largest_force_eV_per_angstrom": 0.107, "relaxation_settled": true, "thickest_mixed_layer_angstrom": 0.0, "contact_atoms": 28, "contact_atoms_over_3.6_angstrom_from_the_semiconductors": 20, "structure_from_the_learned_potential": {"lattice_angstrom": [[4.783, 2.761, 0.0], [-3.188, 5.523, 0.0], [2.257, -0.519, 37.19]], "species": ["Cu", "Cu", "Cu", "Cu", "Sb", "Sb", "Ga", "Ga", "Ga", "Ga", "N", "N", "N", "N", "Ga", "Ga", "Ga", "Ga", "N", "N", "N", "N", "Ga", "Ga", "Ga", "Ga", "N", "N", "N", "N", "Ga", "Ga", "Ga", "Ga", "N", "N", "N", "N", "Ga", "Ga", "Ga", "Ga", "N", "N", "N", "N", "Ga", "Ga", "Ga", "Ga", "N", "N", "N", "N", "Ga", "Ga", "Ga", "Ga", "N", "N", "N", "N", "Ga", "Ga", "Ga", "Ga", "N", "N", "N", "N", "Ga", "Ga", "Ga", "Ga", "N", "N", "N", "N", "Cu", "Cu", "Sb", "Sb", "Cu", "Cu", "Sb", "Sb", "Cu", "Cu", "Cu", "Cu", "Sb", "Sb", "Cu", "Cu", "Cu", "Cu", "Sb", "Sb", "Cu", "Cu"], "cartesian_positions_angstrom": [[0.908, 1.422, -14.648], [3.303, 2.799, -14.642], [-1.263, 2.397, -13.311], [-0.123, 5.96, -13.308], [1.243, 3.621, -13.173], [-2.588, 4.758, -13.161], [-0.006, 5.542, -10.763], [-1.575, 2.74, -10.756], [1.582, 2.781, -10.655], [-3.17, 5.494, -10.65], [3.212, 3.666, -10.063], [1.598, 0.941, -10.06], [-0.03, 3.708, -10.054], [1.606, 6.395, -10.051], [1.6, 0.924, -8.082], [3.197, 3.679, -8.083], [-0.015, 3.689, -8.089], [1.596, 6.42, -8.087], [1.589, 2.768, -7.476], [1.601, 8.27, -7.476], [3.191, 5.512, -7.459], [-0.004, 5.523, -7.458], [-1.592, 2.758, -5.498], [-0.0, 5.523, -5.498], [0.002, -0.004, -5.506], [1.593, 2.763, -5.506], [1.596, 6.441, -4.875], [-1.596, 6.443, -4.878], [3.189, 3.677, -4.878], [0.0, 3.681, -4.875], [1.594, 6.443, -2.917], [-1.594, 6.443, -2.917], [3.188, 3.682, -2.917], [0.0, 3.682, -2.917], [-1.594, 2.761, -2.277], [0.0, 5.522, -2.277], [0.0, 0.0, -2.277], [1.594, 2.761, -2.277], [-1.594, 2.761, -0.32], [0.0, 5.522, -0.32], [0.0, 0.0, -0.32], [1.594, 2.761, -0.32], [1.594, 6.443, 0.32], [-1.594, 6.443, 0.32], [3.188, 3.682, 0.32], [0.0, 3.682, 0.32], [1.594, 6.443, 2.277], [-1.594, 6.443, 2.277], [3.188, 3.682, 2.277], [0.0, 3.682, 2.277], [-1.594, 2.761, 2.917], [0.0, 5.522, 2.917], [0.0, 0.0, 2.917], [1.594, 2.761, 2.917], [-1.592, 2.763, 4.869], [-0.001, 5.528, 4.866], [0.002, 0.0, 4.866], [1.595, 2.765, 4.869], [1.594, 6.443, 5.507], [-1.597, 6.446, 5.507], [3.192, 3.682, 5.508], [-0.0, 3.688, 5.508], [3.202, 3.674, 7.458], [-0.004, 3.703, 7.458], [1.591, 6.443, 7.458], [1.589, 0.923, 7.458], [1.588, 2.774, 8.08], [3.193, 5.517, 8.081], [-0.007, 5.539, 8.112], [-3.18, 5.514, 8.112], [3.168, 5.517, 10.019], [1.575, 2.755, 10.018], [-3.129, 5.476, 10.083], [-0.014, 5.605, 10.083], [3.209, 3.647, 10.634], [-0.024, 3.724, 10.633], [1.62, 6.404, 10.73], [1.569, 0.969, 10.73], [1.855, 5.974, 12.667], [1.315, 1.383, 12.669], [3.227, 3.569, 12.769], [-0.073, 3.776, 12.769], [-2.427, 5.058, 14.249], [-0.023, 6.396, 14.249], [1.042, 1.84, 15.503], [2.122, 5.496, 15.5], [3.489, 3.11, 15.695], [-0.333, 4.21, 15.698], [-2.408, 5.044, 16.995], [-0.012, 6.423, 16.996], [-0.254, 4.085, 18.412], [3.417, 3.244, 18.412], [1.124, 1.693, 18.372], [2.043, 5.628, 18.374], [-0.013, 6.422, 19.789], [-2.403, 5.044, 19.789], [2.139, 5.463, 21.137], [1.02, 1.868, 21.133], [3.501, 3.09, 21.209], [-0.342, 4.229, 21.222]]}, "structure_relaxed_in_r2scan": {"lattice_angstrom": [[4.783, 2.761, 0.0], [-3.188, 5.523, 0.0], [2.274, -0.513, 37.151]], "species": ["Cu", "Cu", "Cu", "Cu", "Sb", "Sb", "Ga", "Ga", "Ga", "Ga", "N", "N", "N", "N", "Ga", "Ga", "Ga", "Ga", "N", "N", "N", "N", "Ga", "Ga", "Ga", "Ga", "N", "N", "N", "N", "Ga", "Ga", "Ga", "Ga", "N", "N", "N", "N", "Ga", "Ga", "Ga", "Ga", "N", "N", "N", "N", "Ga", "Ga", "Ga", "Ga", "N", "N", "N", "N", "Ga", "Ga", "Ga", "Ga", "N", "N", "N", "N", "Ga", "Ga", "Ga", "Ga", "N", "N", "N", "N", "Ga", "Ga", "Ga", "Ga", "N", "N", "N", "N", "Cu", "Cu", "Sb", "Sb", "Cu", "Cu", "Sb", "Sb", "Cu", "Cu", "Cu", "Cu", "Sb", "Sb", "Cu", "Cu", "Cu", "Cu", "Sb", "Sb", "Cu", "Cu"], "cartesian_positions_angstrom": [[0.895, 1.422, -14.632], [3.283, 2.805, -14.631], [-1.272, 2.399, -13.305], [-0.143, 5.965, -13.306], [1.205, 3.658, -13.192], [-2.595, 4.721, -13.189], [0.006, 5.533, -10.769], [-1.579, 2.758, -10.768], [1.572, 2.804, -10.669], [-3.159, 5.478, -10.668], [3.222, 3.671, -10.082], [1.604, 0.951, -10.081], [-0.036, 3.712, -10.035], [1.605, 6.393, -10.035], [1.604, 0.931, -8.102], [3.204, 3.682, -8.102], [-0.02, 3.694, -8.086], [1.596, 6.416, -8.086], [1.593, 2.774, -7.48], [1.606, 8.274, -7.48], [3.191, 5.511, -7.451], [-0.008, 5.528, -7.45], [-1.594, 2.756, -5.497], [-0.004, 5.524, -5.497], [0.002, -0.003, -5.511], [1.594, 2.764, -5.511], [1.595, 6.442, -4.874], [-1.598, 6.446, -4.877], [3.19, 3.676, -4.877], [0.0, 3.681, -4.874], [1.594, 6.443, -2.917], [-1.594, 6.443, -2.917], [3.188, 3.682, -2.917], [0.0, 3.682, -2.917], [-1.594, 2.761, -2.277], [0.0, 5.522, -2.277], [0.0, 0.0, -2.277], [1.594, 2.761, -2.277], [-1.594, 2.761, -0.32], [0.0, 5.522, -0.32], [0.0, 0.0, -0.32], [1.594, 2.761, -0.32], [1.594, 6.443, 0.32], [-1.594, 6.443, 0.32], [3.188, 3.682, 0.32], [0.0, 3.682, 0.32], [1.594, 6.443, 2.277], [-1.594, 6.443, 2.277], [3.188, 3.682, 2.277], [0.0, 3.682, 2.277], [-1.594, 2.761, 2.917], [0.0, 5.522, 2.917], [0.0, 0.0, 2.917], [1.594, 2.761, 2.917], [-1.596, 2.762, 4.874], [-0.004, 5.527, 4.873], [-0.001, -0.002, 4.873], [1.591, 2.763, 4.874], [1.592, 6.442, 5.512], [-1.599, 6.446, 5.512], [3.189, 3.681, 5.507], [-0.003, 3.687, 5.507], [3.199, 3.675, 7.461], [-0.005, 3.701, 7.461], [1.589, 6.442, 7.47], [1.586, 0.924, 7.47], [1.587, 2.778, 8.088], [3.194, 5.516, 8.088], [-0.01, 5.534, 8.115], [-3.188, 5.516, 8.115], [3.173, 5.518, 10.032], [1.577, 2.76, 10.032], [-3.139, 5.481, 10.091], [-0.017, 5.596, 10.091], [3.203, 3.654, 10.669], [-0.023, 3.719, 10.669], [1.618, 6.406, 10.7], [1.568, 0.97, 10.7], [1.818, 6.024, 12.628], [1.338, 1.332, 12.629], [3.212, 3.598, 12.807], [-0.064, 3.753, 12.807], [-2.416, 5.058, 14.209], [-0.021, 6.421, 14.209], [1.056, 1.816, 15.481], [2.1, 5.53, 15.476], [3.487, 3.122, 15.683], [-0.332, 4.215, 15.686], [-2.407, 5.052, 16.946], [-0.017, 6.432, 16.946], [-0.246, 4.064, 18.36], [3.397, 3.276, 18.356], [1.151, 1.646, 18.344], [2.002, 5.694, 18.342], [-0.017, 6.429, 19.767], [-2.409, 5.051, 19.767], [2.12, 5.493, 21.116], [1.035, 1.849, 21.116], [3.506, 3.087, 21.113], [-0.357, 4.254, 21.122]]}}, {"contact_face": "(101)", "contact_strains_percent": [5.3, 0.7], "area_angstrom2": 61.6, "formula": "Cu33Ga63N63Sb19", "electron_barrier_eV": 1.37, "hole_barrier_eV": 1.78, "interface_energy_J_per_m2": 1.34, "rough_electron_barrier_at_the_opposite_face_eV": 0.53, "k_mesh": [4, 4, 1], "largest_force_eV_per_angstrom": 0.111, "relaxation_settled": true, "thickest_mixed_layer_angstrom": 0.0, "contact_atoms": 52, "contact_atoms_over_3.6_angstrom_from_the_semiconductors": 37, "structure_from_the_learned_potential": {"lattice_angstrom": [[6.377, 5.523, 0.0], [-7.971, 2.761, 0.0], [-2.932, -1.31, 38.519]], "species": ["Cu", "Cu", "Cu", "Cu", "Cu", "Cu", "Cu", "Sb", "Cu", "Sb", "Sb", "Sb", "Cu", "Ga", "Ga", "Ga", "Ga", "Ga", "Ga", "Ga", "N", "N", "N", "N", "N", "N", "N", "Ga", "Ga", "Ga", "Ga", "Ga", "Ga", "Ga", "N", "N", "N", "N", "N", "N", "N", "Ga", "Ga", "Ga", "Ga", "Ga", "Ga", "Ga", "N", "N", "N", "N", "N", "N", "N", "Ga", "Ga", "Ga", "Ga", "Ga", "Ga", "Ga", "N", "N", "N", "N", "N", "N", "N", "Ga", "Ga", "Ga", "Ga", "Ga", "Ga", "Ga", "N", "N", "N", "N", "N", "N", "N", "Ga", "Ga", "Ga", "Ga", "Ga", "Ga", "Ga", "N", "N", "N", "N", "N", "N", "N", "Ga", "Ga", "Ga", "Ga", "Ga", "Ga", "Ga", "N", "N", "N", "N", "N", "N", "N", "Ga", "Ga", "Ga", "Ga", "Ga", "Ga", "Ga", "N", "N", "N", "N", "N", "N", "N", "Ga", "Ga", "Ga", "Ga", "Ga", "Ga", "Ga", "N", "N", "N", "N", "N", "N", "N", "Cu", "Cu", "Cu", "Sb", "Sb", "Cu", "Sb", "Cu", "Cu", "Cu", "Cu", "Sb", "Sb", "Sb", "Sb", "Cu", "Cu", "Cu", "Cu", "Cu", "Cu", "Cu", "Cu", "Sb", "Sb", "Sb", "Sb", "Cu", "Cu", "Cu", "Cu", "Cu", "Cu", "Cu", "Cu", "Sb", "Sb", "Sb", "Sb"], "cartesian_positions_angstrom": [[-0.118, 6.186, -15.811], [-3.097, 3.371, -15.704], [3.175, 2.487, -15.234], [2.409, 6.584, -14.713], [-0.64, 3.846, -14.766], [-2.316, 5.741, -14.137], [-5.331, 2.989, -13.801], [1.024, 2.308, -13.396], [-7.8, 2.598, -13.315], [4.001, 5.015, -13.296], [0.182, 6.02, -13.257], [-2.773, 3.18, -13.104], [-4.385, 5.211, -12.848], [1.594, 2.741, -10.757], [-0.007, -0.004, -10.788], [3.234, 5.492, -10.739], [0.015, 5.528, -10.65], [-3.223, 5.498, -10.67], [-1.622, 2.769, -10.62], [-4.754, 2.789, -10.676], [-1.619, 6.438, -10.103], [-0.004, 3.68, -10.082], [-6.378, 3.65, -10.094], [-1.567, 0.925, -10.063], [1.641, 6.454, -10.104], [3.158, 3.668, -10.026], [-3.195, 3.684, -9.95], [-1.586, 0.916, -8.086], [-1.605, 6.444, -8.101], [0.003, 3.676, -8.086], [3.177, 3.675, -8.073], [-6.379, 3.67, -8.105], [1.615, 6.446, -8.098], [-3.192, 3.685, -8.015], [-4.794, 2.753, -7.459], [0.005, 5.527, -7.501], [6.38, 5.515, -7.478], [1.586, 2.746, -7.472], [3.193, 5.522, -7.473], [-1.586, 2.755, -7.459], [-3.189, 5.533, -7.452], [-4.788, 2.757, -5.494], [-3.186, 5.528, -5.49], [-1.588, 2.758, -5.493], [0.002, 5.524, -5.516], [0.003, -0.002, -5.506], [1.593, 2.756, -5.502], [3.189, 5.523, -5.503], [-6.38, 3.68, -4.876], [3.185, 3.682, -4.879], [-3.189, 3.68, -4.88], [-1.588, 6.443, -4.88], [-1.592, 0.915, -4.879], [0.003, 3.685, -4.882], [1.593, 6.438, -4.88], [-6.377, 3.682, -2.917], [3.188, 3.682, -2.917], [-3.188, 3.682, -2.917], [-1.594, 6.443, -2.917], [-1.594, 0.92, -2.917], [0.0, 3.682, -2.917], [1.594, 6.443, -2.917], [-4.783, 2.761, -2.277], [-3.188, 5.522, -2.277], [-1.594, 2.761, -2.277], [0.0, 5.522, -2.277], [0.0, 0.0, -2.277], [1.594, 2.761, -2.277], [3.188, 5.522, -2.277], [-4.783, 2.761, -0.32], [-3.188, 5.522, -0.32], [-1.594, 2.761, -0.32], [0.0, 5.522, -0.32], [0.0, 0.0, -0.32], [1.594, 2.761, -0.32], [3.188, 5.522, -0.32], [-6.377, 3.682, 0.32], [3.188, 3.682, 0.32], [-3.188, 3.682, 0.32], [-1.594, 6.443, 0.32], [-1.594, 0.92, 0.32], [0.0, 3.682, 0.32], [1.594, 6.443, 0.32], [-6.377, 3.682, 2.277], [3.188, 3.682, 2.277], [-3.188, 3.682, 2.277], [-1.594, 6.443, 2.277], [-1.594, 0.92, 2.277], [0.0, 3.682, 2.277], [1.594, 6.443, 2.277], [-4.783, 2.761, 2.917], [-3.188, 5.522, 2.917], [-1.594, 2.761, 2.917], [0.0, 5.522, 2.917], [0.0, 0.0, 2.917], [1.594, 2.761, 2.917], [3.188, 5.522, 2.917], [-4.784, 2.767, 4.867], [-3.187, 5.527, 4.87], [-1.59, 2.764, 4.867], [-0.0, 5.524, 4.869], [0.005, 0.002, 4.869], [1.593, 2.763, 4.866], [3.189, 5.524, 4.87], [-6.375, 3.688, 5.516], [3.183, 3.679, 5.509], [-3.187, 3.682, 5.499], [-1.592, 6.446, 5.511], [-1.592, 0.923, 5.499], [0.003, 3.683, 5.52], [1.592, 6.448, 5.504], [1.589, 6.452, 7.45], [-1.577, 0.925, 7.445], [-3.19, 3.685, 7.444], [3.175, 3.672, 7.46], [-6.379, 3.691, 7.473], [-1.592, 6.455, 7.468], [0.007, 3.681, 7.475], [-3.194, 5.523, 8.077], [3.191, 5.526, 8.052], [-4.781, 2.766, 8.097], [-1.599, 2.767, 8.089], [0.005, 0.011, 8.106], [0.006, 5.522, 8.105], [1.588, 2.762, 8.161], [3.236, 5.543, 9.97], [-3.156, 5.508, 10.023], [-4.781, 2.808, 10.051], [-1.655, 2.743, 10.033], [-0.016, 5.544, 10.057], [0.014, 0.019, 10.086], [1.584, 2.715, 10.143], [-1.597, 6.451, 10.641], [-3.2, 3.706, 10.717], [1.626, 6.432, 10.63], [-1.596, 0.931, 10.68], [3.194, 3.706, 10.644], [-0.03, 3.689, 10.714], [-6.361, 3.649, 10.779], [-1.83, 6.687, 12.554], [-3.242, 3.995, 12.697], [-1.579, 0.809, 12.668], [1.906, 6.585, 12.71], [-0.606, 3.665, 12.745], [-6.102, 3.236, 12.705], [3.504, 3.962, 12.715], [0.288, 1.698, 14.106], [-0.145, 5.85, 14.138], [-5.076, 4.875, 14.359], [-2.056, 7.613, 14.771], [-2.217, 1.258, 15.292], [1.121, 3.864, 15.528], [-2.602, 5.054, 15.27], [-5.939, 2.649, 15.425], [3.696, 4.264, 16.14], [0.177, 1.41, 16.584], [-1.408, 3.348, 16.906], [1.876, 6.176, 16.772], [-2.104, 7.37, 17.312], [-5.157, 4.768, 16.961], [-2.179, 0.876, 17.978], [0.949, 3.416, 18.095], [-0.479, 5.679, 18.455], [-3.76, 3.013, 18.439], [3.565, 3.858, 18.825], [0.31, 1.026, 19.133], [2.031, 6.008, 19.364], [-1.244, 3.223, 19.46], [-2.666, 5.187, 20.211], [-5.795, 2.347, 20.295], [-1.913, 0.893, 20.573], [1.309, 3.763, 20.522], [-3.463, 2.851, 21.125], [-0.247, 5.625, 21.146], [-2.198, 7.263, 21.934], [-5.485, 4.571, 21.77], [2.306, 5.859, 22.074], [-0.978, 3.192, 22.1]]}, "structure_relaxed_in_r2scan": {"lattice_angstrom": [[6.377, 5.523, 0.0], [-7.971, 2.761, 0.0], [-2.904, -1.211, 38.533]], "species": ["Cu", "Cu", "Cu", "Cu", "Cu", "Cu", "Cu", "Sb", "Cu", "Sb", "Sb", "Sb", "Cu", "Ga", "Ga", "Ga", "Ga", "Ga", "Ga", "Ga", "N", "N", "N", "N", "N", "N", "N", "Ga", "Ga", "Ga", "Ga", "Ga", "Ga", "Ga", "N", "N", "N", "N", "N", "N", "N", "Ga", "Ga", "Ga", "Ga", "Ga", "Ga", "Ga", "N", "N", "N", "N", "N", "N", "N", "Ga", "Ga", "Ga", "Ga", "Ga", "Ga", "Ga", "N", "N", "N", "N", "N", "N", "N", "Ga", "Ga", "Ga", "Ga", "Ga", "Ga", "Ga", "N", "N", "N", "N", "N", "N", "N", "Ga", "Ga", "Ga", "Ga", "Ga", "Ga", "Ga", "N", "N", "N", "N", "N", "N", "N", "Ga", "Ga", "Ga", "Ga", "Ga", "Ga", "Ga", "N", "N", "N", "N", "N", "N", "N", "Ga", "Ga", "Ga", "Ga", "Ga", "Ga", "Ga", "N", "N", "N", "N", "N", "N", "N", "Ga", "Ga", "Ga", "Ga", "Ga", "Ga", "Ga", "N", "N", "N", "N", "N", "N", "N", "Cu", "Cu", "Cu", "Sb", "Sb", "Cu", "Sb", "Cu", "Cu", "Cu", "Cu", "Sb", "Sb", "Sb", "Sb", "Cu", "Cu", "Cu", "Cu", "Cu", "Cu", "Cu", "Cu", "Sb", "Sb", "Sb", "Sb", "Cu", "Cu", "Cu", "Cu", "Cu", "Cu", "Cu", "Cu", "Sb", "Sb", "Sb", "Sb"], "cartesian_positions_angstrom": [[-0.183, 6.059, -15.828], [-3.146, 3.275, -15.652], [3.104, 2.354, -15.249], [2.287, 6.51, -14.802], [-0.634, 3.793, -14.794], [-2.291, 5.778, -14.122], [-5.227, 2.985, -13.599], [1.074, 2.304, -13.398], [-7.79, 2.603, -13.263], [3.999, 5.105, -13.301], [0.194, 6.041, -13.27], [-2.684, 3.233, -13.091], [-4.344, 5.282, -12.869], [1.585, 2.745, -10.76], [-0.017, 0.007, -10.787], [3.238, 5.501, -10.751], [0.02, 5.54, -10.68], [-3.211, 5.506, -10.679], [-1.628, 2.777, -10.631], [-4.764, 2.788, -10.729], [-1.613, 6.445, -10.095], [-0.004, 3.691, -10.084], [-6.38, 3.659, -10.087], [-1.573, 0.938, -10.049], [1.642, 6.457, -10.099], [3.159, 3.675, -10.038], [-3.208, 3.694, -9.962], [-1.586, 0.925, -8.09], [-1.603, 6.45, -8.11], [0.002, 3.684, -8.101], [3.177, 3.68, -8.085], [-6.379, 3.675, -8.115], [1.614, 6.455, -8.114], [-3.198, 3.69, -8.034], [-4.795, 2.759, -7.454], [0.006, 5.533, -7.495], [6.38, 5.521, -7.471], [1.585, 2.753, -7.469], [3.192, 5.527, -7.468], [-1.588, 2.766, -7.455], [-3.189, 5.54, -7.45], [-4.79, 2.759, -5.497], [-3.187, 5.531, -5.494], [-1.59, 2.763, -5.497], [0.002, 5.526, -5.518], [0.002, -0.0, -5.508], [1.591, 2.759, -5.506], [3.188, 5.525, -5.506], [-6.38, 3.684, -4.874], [3.185, 3.684, -4.877], [-3.19, 3.683, -4.878], [-1.588, 6.445, -4.877], [-1.593, 0.92, -4.877], [0.002, 3.688, -4.879], [1.593, 6.442, -4.877], [-6.377, 3.682, -2.917], [3.188, 3.682, -2.917], [-3.188, 3.682, -2.917], [-1.594, 6.443, -2.917], [-1.594, 0.92, -2.917], [0.0, 3.682, -2.917], [1.594, 6.443, -2.917], [-4.783, 2.761, -2.277], [-3.188, 5.522, -2.277], [-1.594, 2.761, -2.277], [0.0, 5.522, -2.277], [0.0, 0.0, -2.277], [1.594, 2.761, -2.277], [3.188, 5.522, -2.277], [-4.783, 2.761, -0.32], [-3.188, 5.522, -0.32], [-1.594, 2.761, -0.32], [0.0, 5.522, -0.32], [0.0, 0.0, -0.32], [1.594, 2.761, -0.32], [3.188, 5.522, -0.32], [-6.377, 3.682, 0.32], [3.188, 3.682, 0.32], [-3.188, 3.682, 0.32], [-1.594, 6.443, 0.32], [-1.594, 0.92, 0.32], [0.0, 3.682, 0.32], [1.594, 6.443, 0.32], [-6.377, 3.682, 2.277], [3.188, 3.682, 2.277], [-3.188, 3.682, 2.277], [-1.594, 6.443, 2.277], [-1.594, 0.92, 2.277], [0.0, 3.682, 2.277], [1.594, 6.443, 2.277], [-4.783, 2.761, 2.917], [-3.188, 5.522, 2.917], [-1.594, 2.761, 2.917], [0.0, 5.522, 2.917], [0.0, 0.0, 2.917], [1.594, 2.761, 2.917], [3.188, 5.522, 2.917], [-4.784, 2.768, 4.871], [-3.186, 5.528, 4.874], [-1.59, 2.764, 4.871], [0.0, 5.524, 4.872], [0.006, 0.003, 4.872], [1.594, 2.764, 4.869], [3.19, 5.524, 4.872], [-6.374, 3.691, 5.514], [3.184, 3.682, 5.508], [-3.186, 3.684, 5.495], [-1.59, 6.448, 5.508], [-1.59, 0.923, 5.496], [0.005, 3.684, 5.515], [1.594, 6.448, 5.498], [1.592, 6.452, 7.448], [-1.574, 0.926, 7.446], [-3.187, 3.687, 7.444], [3.178, 3.677, 7.463], [-6.378, 3.696, 7.475], [-1.586, 6.459, 7.467], [0.01, 3.684, 7.474], [-3.188, 5.529, 8.066], [3.196, 5.531, 8.055], [-4.78, 2.766, 8.083], [-1.594, 2.768, 8.08], [0.008, 0.013, 8.104], [0.011, 5.525, 8.102], [1.592, 2.768, 8.162], [3.239, 5.549, 9.98], [-3.151, 5.515, 10.014], [-4.78, 2.807, 10.037], [-1.643, 2.744, 10.028], [-0.013, 5.543, 10.058], [0.019, 0.021, 10.093], [1.588, 2.733, 10.153], [-1.589, 6.452, 10.631], [-3.197, 3.704, 10.664], [1.626, 6.438, 10.645], [-1.587, 0.935, 10.673], [3.211, 3.715, 10.653], [-0.04, 3.696, 10.725], [-6.352, 3.663, 10.75], [-1.784, 6.602, 12.55], [-3.335, 3.941, 12.631], [-1.478, 0.793, 12.645], [1.865, 6.587, 12.738], [-0.643, 3.692, 12.768], [-6.044, 3.381, 12.674], [3.556, 3.971, 12.73], [0.306, 1.74, 14.129], [-0.15, 5.849, 14.222], [-4.975, 4.908, 14.409], [-2.088, 7.677, 14.719], [-2.262, 1.267, 15.299], [1.133, 3.857, 15.582], [-2.54, 5.141, 15.397], [-5.946, 2.702, 15.38], [3.676, 4.263, 16.149], [0.125, 1.372, 16.586], [-1.506, 3.262, 16.95], [1.842, 6.202, 16.792], [-2.132, 7.335, 17.276], [-5.267, 4.775, 17.039], [-2.188, 0.887, 17.984], [0.844, 3.386, 18.117], [-0.58, 5.606, 18.452], [-3.857, 2.984, 18.459], [3.542, 3.87, 18.84], [0.308, 0.97, 19.125], [1.958, 5.982, 19.363], [-1.314, 3.132, 19.486], [-2.671, 5.176, 20.227], [-5.785, 2.344, 20.364], [-1.958, 0.809, 20.551], [1.316, 3.749, 20.505], [-3.449, 2.84, 21.123], [-0.241, 5.622, 21.136], [-2.196, 7.226, 21.96], [-5.509, 4.573, 21.808], [2.271, 5.855, 22.069], [-0.986, 3.175, 22.087]]}}, {"contact_face": "(001)", "contact_strains_percent": [-2.5, -6.1], "area_angstrom2": 44.0, "formula": "Cu31Ga45N45Sb15", "electron_barrier_eV": 2.45, "hole_barrier_eV": 0.71, "interface_energy_J_per_m2": 1.31, "rough_electron_barrier_at_the_opposite_face_eV": 0.59, "k_mesh": [6, 4, 1], "largest_force_eV_per_angstrom": 0.052, "relaxation_settled": true, "thickest_mixed_layer_angstrom": 0.0, "contact_atoms": 46, "contact_atoms_over_3.6_angstrom_from_the_semiconductors": 36, "structure_from_the_learned_potential": {"lattice_angstrom": [[4.783, 2.761, 0.0], [-6.377, 5.523, 0.0], [3.598, -0.074, 40.205]], "species": ["Cu", "Cu", "Cu", "Cu", "Cu", "Cu", "Sb", "Cu", "Cu", "Sb", "Sb", "Ga", "Ga", "Ga", "Ga", "Ga", "N", "N", "N", "N", "N", "Ga", "Ga", "Ga", "Ga", "Ga", "N", "N", "N", "N", "N", "Ga", "Ga", "Ga", "Ga", "Ga", "N", "N", "N", "N", "N", "Ga", "Ga", "Ga", "Ga", "Ga", "N", "N", "N", "N", "N", "Ga", "Ga", "Ga", "Ga", "Ga", "N", "N", "N", "N", "N", "Ga", "Ga", "Ga", "Ga", "Ga", "N", "N", "N", "N", "N", "Ga", "Ga", "Ga", "Ga", "Ga", "N", "N", "N", "N", "N", "Ga", "Ga", "Ga", "Ga", "Ga", "N", "N", "N", "N", "N", "Ga", "Ga", "Ga", "Ga", "Ga", "N", "N", "N", "N", "N", "Cu", "Cu", "Cu", "Cu", "Cu", "Cu", "Cu", "Cu", "Sb", "Sb", "Sb", "Sb", "Sb", "Sb", "Cu", "Cu", "Cu", "Cu", "Cu", "Cu", "Cu", "Cu", "Cu", "Cu", "Cu", "Cu", "Sb", "Sb", "Sb", "Sb", "Sb", "Sb", "Cu", "Cu", "Cu"], "cartesian_positions_angstrom": [[-3.378, 3.277, -15.122], [-2.278, 6.956, -15.121], [-4.678, 5.587, -15.122], [2.749, 3.717, -15.122], [0.381, 2.347, -15.095], [-0.963, 4.674, -15.097], [-1.523, 2.802, -13.346], [-0.104, 0.444, -13.303], [-2.856, 5.202, -13.304], [2.218, 1.999, -13.21], [-0.348, 6.436, -13.208], [-3.171, 5.513, -10.801], [0.005, 0.012, -10.802], [-1.598, 2.754, -10.645], [1.621, 2.723, -10.611], [-0.015, 5.557, -10.614], [0.018, 3.686, -10.102], [3.199, 3.681, -10.051], [-3.18, 3.683, -10.051], [-4.774, 6.403, -10.048], [-1.621, 6.463, -10.048], [-4.783, 6.417, -8.088], [-1.614, 6.45, -8.089], [3.2, 3.675, -8.075], [-3.186, 3.69, -8.076], [0.007, 3.682, -8.075], [1.596, 2.751, -7.482], [-0.005, 5.524, -7.482], [-1.589, 2.76, -7.476], [4.781, 2.757, -7.455], [-3.19, 5.518, -7.455], [-3.188, 5.522, -5.494], [-1.593, 2.761, -5.5], [-0.001, 5.523, -5.504], [0.002, -0.002, -5.494], [1.596, 2.758, -5.504], [-4.782, 6.443, -4.877], [-3.189, 3.678, -4.881], [-1.593, 6.441, -4.876], [3.187, 3.681, -4.881], [0.002, 3.681, -4.885], [-4.783, 6.443, -2.917], [-3.188, 3.682, -2.917], [-1.594, 6.443, -2.917], [3.188, 3.682, -2.917], [0.0, 3.682, -2.917], [-3.188, 5.522, -2.277], [-1.594, 2.761, -2.277], [0.0, 5.522, -2.277], [0.0, 0.0, -2.277], [1.594, 2.761, -2.277], [-3.188, 5.522, -0.32], [-1.594, 2.761, -0.32], [0.0, 5.522, -0.32], [0.0, 0.0, -0.32], [1.594, 2.761, -0.32], [-4.783, 6.443, 0.32], [-3.188, 3.682, 0.32], [-1.594, 6.443, 0.32], [3.188, 3.682, 0.32], [0.0, 3.682, 0.32], [-4.783, 6.443, 2.277], [-3.188, 3.682, 2.277], [-1.594, 6.443, 2.277], [3.188, 3.682, 2.277], [0.0, 3.682, 2.277], [-3.188, 5.522, 2.917], [-1.594, 2.761, 2.917], [0.0, 5.522, 2.917], [0.0, 0.0, 2.917], [1.594, 2.761, 2.917], [-3.189, 5.528, 4.877], [-1.592, 2.761, 4.874], [-0.002, 5.528, 4.874], [0.002, 0.003, 4.873], [1.597, 2.761, 4.877], [-4.786, 6.443, 5.512], [-3.187, 3.684, 5.495], [-1.596, 6.449, 5.508], [3.191, 3.681, 5.508], [0.002, 3.684, 5.495], [0.006, 3.684, 7.453], [-3.188, 3.691, 7.454], [3.198, 3.679, 7.474], [-1.596, 6.457, 7.474], [1.58, 0.916, 7.481], [-1.595, 2.769, 8.066], [0.003, 5.524, 8.067], [1.597, 2.762, 8.078], [-3.19, 5.529, 8.079], [-1.602, 8.282, 8.142], [-1.59, 2.787, 10.025], [0.018, 5.52, 10.027], [1.613, 2.767, 10.042], [-3.18, 5.54, 10.045], [-1.61, 8.278, 10.158], [0.011, 3.677, 10.632], [-3.193, 3.698, 10.632], [1.603, 0.93, 10.659], [3.167, 3.724, 10.685], [-1.577, 6.406, 10.689], [2.761, 4.327, 12.493], [-1.266, 5.721, 12.491], [0.184, 3.309, 12.513], [-3.44, 4.026, 12.515], [1.605, 0.94, 12.56], [0.768, 5.045, 14.167], [-0.248, 1.38, 14.192], [-3.0, 5.938, 14.224], [-1.622, 3.66, 14.348], [-0.615, 7.357, 14.358], [2.147, 2.738, 14.4], [-2.952, 5.959, 16.887], [0.77, 5.042, 16.852], [-0.287, 1.362, 16.877], [2.095, 2.743, 17.049], [-0.552, 7.343, 17.025], [-1.619, 3.658, 17.033], [-4.813, 6.422, 18.78], [-1.083, 5.503, 18.77], [2.625, 4.58, 18.774], [-2.416, 7.804, 18.774], [-3.484, 4.114, 18.77], [0.239, 3.202, 18.775], [-2.946, 5.96, 20.472], [0.771, 5.04, 20.476], [-0.295, 1.358, 20.483], [2.1, 2.739, 20.698], [-0.556, 7.344, 20.69], [-1.619, 3.661, 20.686], [-2.942, 5.965, 23.166], [0.776, 5.044, 23.166], [-0.297, 1.355, 23.184], [2.104, 2.741, 23.401], [-0.554, 7.347, 23.379], [-1.615, 3.659, 23.376]]}, "structure_relaxed_in_r2scan": {"lattice_angstrom": [[4.783, 2.761, 0.0], [-6.377, 5.523, 0.0], [3.62, -0.075, 40.265]], "species": ["Cu", "Cu", "Cu", "Cu", "Cu", "Cu", "Sb", "Cu", "Cu", "Sb", "Sb", "Ga", "Ga", "Ga", "Ga", "Ga", "N", "N", "N", "N", "N", "Ga", "Ga", "Ga", "Ga", "Ga", "N", "N", "N", "N", "N", "Ga", "Ga", "Ga", "Ga", "Ga", "N", "N", "N", "N", "N", "Ga", "Ga", "Ga", "Ga", "Ga", "N", "N", "N", "N", "N", "Ga", "Ga", "Ga", "Ga", "Ga", "N", "N", "N", "N", "N", "Ga", "Ga", "Ga", "Ga", "Ga", "N", "N", "N", "N", "N", "Ga", "Ga", "Ga", "Ga", "Ga", "N", "N", "N", "N", "N", "Ga", "Ga", "Ga", "Ga", "Ga", "N", "N", "N", "N", "N", "Ga", "Ga", "Ga", "Ga", "Ga", "N", "N", "N", "N", "N", "Cu", "Cu", "Cu", "Cu", "Cu", "Cu", "Cu", "Cu", "Sb", "Sb", "Sb", "Sb", "Sb", "Sb", "Cu", "Cu", "Cu", "Cu", "Cu", "Cu", "Cu", "Cu", "Cu", "Cu", "Cu", "Cu", "Sb", "Sb", "Sb", "Sb", "Sb", "Sb", "Cu", "Cu", "Cu"], "cartesian_positions_angstrom": [[-3.392, 3.302, -15.136], [-2.306, 6.955, -15.162], [-4.704, 5.587, -15.153], [2.732, 3.714, -15.107], [0.347, 2.339, -15.114], [-0.985, 4.672, -15.09], [-1.554, 2.797, -13.332], [-0.124, 0.405, -13.311], [-2.889, 5.236, -13.311], [2.16, 1.996, -13.215], [-0.36, 6.425, -13.209], [-3.167, 5.515, -10.821], [0.009, 0.021, -10.817], [-1.604, 2.754, -10.645], [1.628, 2.725, -10.624], [-0.012, 5.566, -10.625], [0.018, 3.69, -10.104], [3.202, 3.684, -10.044], [-3.178, 3.689, -10.041], [-4.769, 6.406, -10.048], [-1.618, 6.469, -10.05], [-4.779, 6.418, -8.099], [-1.612, 6.454, -8.1], [3.204, 3.677, -8.082], [-3.183, 3.694, -8.081], [0.01, 3.686, -8.09], [1.598, 2.754, -7.48], [-0.003, 5.527, -7.48], [-1.585, 2.764, -7.475], [4.786, 2.76, -7.452], [-3.186, 5.522, -7.451], [-3.187, 5.523, -5.496], [-1.591, 2.762, -5.504], [-0.001, 5.523, -5.508], [0.002, -0.001, -5.496], [1.595, 2.759, -5.508], [-4.781, 6.445, -4.877], [-3.188, 3.679, -4.882], [-1.591, 6.442, -4.877], [3.187, 3.682, -4.882], [0.002, 3.682, -4.884], [-4.783, 6.443, -2.917], [-3.188, 3.682, -2.917], [-1.594, 6.443, -2.917], [3.188, 3.682, -2.917], [0.0, 3.682, -2.917], [-3.188, 5.522, -2.277], [-1.594, 2.761, -2.277], [0.0, 5.522, -2.277], [0.0, 0.0, -2.277], [1.594, 2.761, -2.277], [-3.188, 5.522, -0.32], [-1.594, 2.761, -0.32], [0.0, 5.522, -0.32], [0.0, 0.0, -0.32], [1.594, 2.761, -0.32], [-4.783, 6.443, 0.32], [-3.188, 3.682, 0.32], [-1.594, 6.443, 0.32], [3.188, 3.682, 0.32], [0.0, 3.682, 0.32], [-4.783, 6.443, 2.277], [-3.188, 3.682, 2.277], [-1.594, 6.443, 2.277], [3.188, 3.682, 2.277], [0.0, 3.682, 2.277], [-3.188, 5.522, 2.917], [-1.594, 2.761, 2.917], [0.0, 5.522, 2.917], [0.0, 0.0, 2.917], [1.594, 2.761, 2.917], [-3.19, 5.528, 4.879], [-1.593, 2.76, 4.876], [-0.002, 5.526, 4.876], [0.0, 0.002, 4.875], [1.597, 2.76, 4.879], [-4.787, 6.442, 5.511], [-3.188, 3.685, 5.492], [-1.595, 6.448, 5.505], [3.191, 3.682, 5.506], [0.002, 3.684, 5.492], [0.007, 3.684, 7.449], [-3.186, 3.69, 7.449], [3.198, 3.679, 7.471], [-1.596, 6.457, 7.47], [1.58, 0.916, 7.479], [-1.592, 2.77, 8.065], [0.004, 5.525, 8.064], [1.598, 2.764, 8.08], [-3.189, 5.528, 8.079], [-1.601, 8.282, 8.142], [-1.584, 2.788, 10.02], [0.019, 5.525, 10.019], [1.616, 2.771, 10.043], [-3.18, 5.539, 10.042], [-1.61, 8.278, 10.154], [0.012, 3.686, 10.637], [-3.19, 3.692, 10.634], [1.604, 0.932, 10.662], [3.172, 3.726, 10.69], [-1.579, 6.408, 10.69], [2.731, 4.351, 12.472], [-1.249, 5.698, 12.467], [0.188, 3.263, 12.499], [-3.457, 4.063, 12.498], [1.606, 0.918, 12.55], [0.768, 5.037, 14.139], [-0.257, 1.389, 14.195], [-2.977, 5.937, 14.229], [-1.635, 3.652, 14.326], [-0.6, 7.37, 14.342], [2.145, 2.717, 14.37], [-2.951, 5.968, 16.893], [0.768, 5.036, 16.849], [-0.288, 1.357, 16.881], [2.088, 2.74, 17.035], [-0.543, 7.348, 17.019], [-1.628, 3.653, 17.014], [-4.815, 6.42, 18.803], [-1.082, 5.5, 18.782], [2.627, 4.578, 18.795], [-2.416, 7.81, 18.787], [-3.485, 4.112, 18.774], [0.238, 3.2, 18.776], [-2.944, 5.966, 20.491], [0.767, 5.032, 20.492], [-0.298, 1.357, 20.52], [2.098, 2.737, 20.725], [-0.559, 7.336, 20.702], [-1.623, 3.661, 20.691], [-2.951, 5.956, 23.226], [0.781, 5.059, 23.222], [-0.3, 1.354, 23.256], [2.095, 2.74, 23.439], [-0.574, 7.36, 23.387], [-1.604, 3.647, 23.382]]}}], "run_times": ["structure search with the learned potential PET-MAD, 3 runs (100 to 178 atoms): 378 to 850 s each on 16 vCPUs (AMD EPYC, Intel Xeon).", "r²SCAN relaxation in our DFT code, 3 runs (100 to 178 atoms): 189 to 522 s each on 16 vCPUs (Intel Xeon).", "r²SCAN single point in our DFT code (100 atoms): 402 s on 16 vCPUs (Intel Xeon).", "r²SCAN single point in our DFT code, 2 runs (136 to 178 atoms): 375 to 432 s each on 16 vCPUs (Intel Xeon)."]}